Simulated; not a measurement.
{"formula": "Cu2SnS3", "space_group": "Cc", "property": "an insulator's quasiparticle gap, as photoemission measures it", "method": {"name": "G₀W₀, starting from the crystal as relaxed in HSE06", "program": "dft", "settings": {"start": "HSE06"}, "as_run": ["G₀W₀ from HSE06, by the DFT code, on the structure that HSE06 relaxed in the DFT code, with the screening's full dependence on frequency and without spin–orbit coupling or phonons."], "by_quantity": ["band gap, least direct gap: G₀W₀ from HSE06"], "in_general": "One step of many-body perturbation theory corrects a starting functional's band edges for screened exchange and correlation. Excitons, phonons and spin–orbit coupling, which usually lower absorption edges, are left out. Started from r²SCAN it averaged 0.1 eV above 24 simple solids' measured gaps, and started from HSE06 0.3, scattering by 0.2. Those tests extrapolated the basis, where this calculation takes the DFT code's correction for it, and their errors needn't hold where compact d or f levels form a band edge. The DFT code calculates the quasiparticle levels. Our own scripts extrapolate them in k-points, apply the DFT code's correction for the incomplete basis, interpolate the corrections onto the crystal's denser bands, and for heavy atoms may estimate spin–orbit coupling from its effect in r²SCAN."}, "notes": ["G₀W₀ from HSE06, by the DFT code, on the structure that HSE06 relaxed in the DFT code, with the screening's full dependence on frequency and without spin–orbit coupling or phonons."], "caution": "Some of these results are doubtful; see the notes after them.", "structure": {"cell": {"a": 6.679, "b": 11.583, "c": 6.696, "beta": 109.45}, "sites": [["Cu", "4a", 0, 0.083, 0], ["Cu", "4a", 0.0138, 0.248, 0.4997], ["Sn", "4a", 0.0263, 0.4082, 0.0186], ["S", "4a", 0.3794, 0.0863, 0.1249], ["S", "4a", 0.3816, 0.2561, 0.634], ["S", "4a", 0.4036, 0.4154, 0.1332]], "relaxed_in": "HSE06", "starting_structure": "a measured one from the Crystallography Open Database"}, "values": {"band_gap_by_G₀W₀_from_HSE06_in_eV": 0.98, "least_direct_gap_by_G₀W₀_from_HSE06_in_eV": 0.98, "excess_of_the_least_direct_gap_over_the_band_gap_by_G₀W₀_from_HSE06_in_eV": 0}, "notes_on_the_results": {"notes": ["Band gap by G₀W₀: 0.98 eV, direct, at Γ.", "In HSE06, G₀W₀'s two edge states lie 0.77 eV apart. With bare exact exchange in place of HSE06's exchange and correlation they would lie 7.9 eV apart, so screening takes back 7.0 eV. The quasiparticles' weights Z are 0.73 at the top and 0.78 at the bottom.", "Convergence: 64 k-points, with the screening and the empty bands cut off at 100 eV, give an unconverged 0.57 eV between the final edge states. Extrapolating the mesh, from 27 and 64 points, changes that by +0.03 eV. The DFT code's own correction for the incomplete basis, taken from two further runs on that finer mesh, one without it and one with it and with the program's own choice of bands and screening cutoff, changes those states' separation by +0.38 eV. The numerical error is about ±0.25 eV, mostly from the basis. That error's share from the basis isn't measured for this crystal, but is taken as 40% of the correction, and at least 0.25 eV.", "The compact d levels of Cu converge very slowly with the basis in GW, so where they form a band edge, the gap rests on the DFT code's correction for that basis, and may be off by a few tenths of an eV. Spin–orbit coupling on Sn can narrow the gap by tenths of an eV or more where its p or d states form a band edge, above all a degenerate one."], "on_the_method": {"caveats": ["The compact d levels of Cu converge very slowly with the basis in GW, so where they form a band edge, the gap rests on the DFT code's correction for that basis, and may be off by a few tenths of an eV.", "The numerical error is about ±0.25 eV, mostly from the basis. That error's share from the basis isn't measured for this crystal, but is taken as 40% of the correction, and at least 0.25 eV."], "uncertainty_of_the_calculation": {"band gap": "0.25 eV"}}}, "run_times": {"this_calculation": ["G₀W₀@HSE06 quasiparticle energies with their ground state (12 atoms, 12 k-points, 625 bands, 100 eV screening cutoff): 82 s on 4 vCPUs (AMD EPYC).", "G₀W₀@HSE06 quasiparticle energies with their ground state (12 atoms, 3×3×3 k-mesh, 625 bands, 100 eV screening cutoff): 45 s on 16 vCPUs (AMD EPYC).", "G₀W₀@HSE06 quasiparticle energies with their ground state (12 atoms, 4×4×4 k-mesh, 625 bands, 100 eV screening cutoff): 2.5 min on 60 vCPUs (AMD EPYC).", "r²SCAN single point with band energies, 2 runs (12 atoms, 192 k-points): 9 s (bands at 16 k-points) and 14 s (bands at 11 k-points) on 16 vCPUs (AMD EPYC).", "G₀W₀@HSE06 quasiparticle energies without the basis correction, with their ground state (12 atoms, 4×4×4 k-mesh, 625 bands, 100 eV screening cutoff): 7.2 min on 16 vCPUs (Intel Xeon).", "G₀W₀@HSE06 quasiparticle energies with the basis correction, with their ground state (12 atoms, 4×4×4 k-mesh, 390 bands, 100 eV screening cutoff): 7.6 min on 16 vCPUs (Intel Xeon).", "r²SCAN single point (12 atoms, 36 k-points): 8 s on 4 vCPUs (AMD EPYC).", "Together these used 6.8 vCPU-hours."]}}